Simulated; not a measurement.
{"material": "amorphous Co₈₉Hf₁₁", "nominal_atomic_percent": {"Co": 89.0, "Hf": 11.0}, "how_its_cells_were_made": "The learned potential PET-OMat-S 1.0 cooled 4 melts of about 100 atoms (starting temperature 1900 to 2100 K) at 15 to 44 K/ps, with its pressure corrected to DFT's, to 45% of their starting temperature, and then to 300 K in a few ps. VASP, in r²SCAN at one k-point, with collinear spin from a ferromagnetic start, then relaxed each glass's atoms and volume at 0 K. So fast a quench leaves more disorder than a real glass has, and the composition may really crystallise or unmix.", "cell": "Number 1 of 4. One cell's values scatter about the glass's.", "atoms_in_the_cell": {"Co": 88, "Hf": 11}, "structure": {"method": "A learned potential's quench, relaxed in r²SCAN by VASP.", "cubic_cell_side_angstrom": 10.594, "positions_angstrom": {"Co": [[7.01, 3.98, 1.11], [0.29, 0.85, 7.89], [4.13, 10.23, 9.35], [5.23, 8.82, 7.76], [1.18, 5.18, 0.75], [0.44, 9.11, 1.28], [4.67, 4.28, 2.35], [9.75, 0.12, 2.64], [10.02, 6.53, 4.48], [10.0, 3.01, 8.39], [1.27, 6.02, 6.68], [2.3, 3.3, 3.46], [0.36, 0.03, 5.34], [2.63, 9.54, 5.03], [9.11, 9.28, 4.65], [3.48, 9.17, 0.8], [9.82, 7.01, 7.92], [3.73, 1.98, 2.34], [8.56, 7.62, 6.12], [8.77, 9.56, 0.64], [4.96, 0.49, 0.95], [6.42, 0.17, 8.46], [4.29, 10.31, 3.03], [0.67, 5.24, 8.96], [4.91, 0.9, 4.87], [7.39, 7.8, 1.19], [1.89, 6.9, 4.63], [3.48, 3.6, 9.22], [1.95, 9.77, 7.37], [7.16, 7.73, 3.89], [1.4, 7.62, 8.42], [4.57, 3.11, 4.4], [7.37, 1.01, 0.73], [5.28, 6.47, 8.33], [2.89, 1.43, 0.12], [1.72, 7.59, 0.21], [4.18, 0.11, 6.9], [3.02, 4.66, 5.4], [0.65, 6.91, 2.4], [0.92, 2.72, 1.58], [5.3, 7.49, 10.45], [7.44, 5.9, 7.5], [6.02, 2.09, 2.61], [6.32, 9.58, 10.56], [5.19, 2.74, 0.37], [7.19, 5.84, 10.21], [8.52, 1.28, 7.13], [8.51, 5.8, 2.59], [8.85, 4.98, 8.94], [10.56, 4.62, 2.75], [6.73, 4.23, 3.54], [6.12, 7.37, 6.18], [1.84, 9.94, 9.82], [5.27, 8.32, 2.22], [0.62, 8.8, 3.79], [2.81, 8.22, 2.84], [4.86, 1.74, 8.96], [0.56, 8.23, 6.13], [1.28, 3.09, 9.77], [4.99, 5.07, 10.58], [9.76, 5.03, 6.63], [6.1, 1.99, 6.93], [3.36, 7.62, 6.49], [8.92, 1.06, 4.75], [2.9, 5.83, 9.81], [3.65, 6.54, 1.34], [5.81, 4.08, 8.58], [9.2, 8.17, 2.63], [0.25, 2.21, 3.83], [2.95, 3.82, 0.91], [9.74, 4.0, 0.26], [8.55, 0.03, 9.16], [0.76, 4.4, 4.94], [3.95, 2.88, 7.02], [7.72, 5.74, 5.03], [2.51, 1.39, 8.38], [7.99, 3.56, 6.9], [3.34, 5.38, 7.6], [7.04, 2.23, 4.83], [9.57, 9.6, 7.16], [4.91, 8.93, 4.85], [10.28, 2.54, 6.12], [1.55, 3.62, 7.34], [9.01, 3.86, 4.59], [2.39, 5.45, 2.92], [10.36, 9.04, 9.36], [3.5, 8.0, 9.04], [6.15, 6.06, 1.92]], "Hf": [[4.59, 6.48, 4.04], [10.43, 1.03, 0.03], [8.71, 2.58, 2.37], [6.97, 10.02, 6.04], [9.73, 6.84, 0.2], [1.79, 0.27, 2.59], [7.62, 8.15, 8.79], [5.67, 4.61, 6.12], [7.63, 2.6, 9.43], [2.28, 1.69, 5.55], [7.09, 10.25, 2.9]]}}, "density": {"method": "The volume that VASP's r²SCAN gave after the learned potential's quench.", "known_error": "Against 31 measured amorphous metals it was 3% high on average, and its root-mean-square error in a change was 9%.", "g_per_cm3": 9.99}}